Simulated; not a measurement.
{"series": "Ions by the loss of F from SiMe₃₋ₙFₙ, in the gas", "what_changes": "the number of Me ligands that F replaces, n", "about": "These values are gathered from the members' own records, and the series may have further members that aren't given here. A pair of members is compared in the methods that have both. The methods disagree on it if two put it in opposite orders, each by more than any stated margin, and it's otherwise too close to tell if one is within that margin. Signs are counted likewise. A percentage is null where the mean size is within the margin. Agreement between methods doesn't show that they're right.", "quantities": [{"quantity": "the threshold at 0 K of dissociative attachment, with the electron on what is lost, in eV", "methods_and_checks": ["A threshold is the least energy that an electron has to bring for the parts at rest, with no barrier or resonance calculated, and a negative one means that the step gives out energy. Single points in PySCF, in a triple-zeta basis with diffuse functions (quadruple zeta for CCSD(T)), on ωB97X-D3(BJ) structures, with a shared spin–orbit shift and, unless the value is vertical, zero-point energy. A member may never have been made. Each ion has the lowest form that any start reached. Other isomers weren't searched for, and may lie lower. Thresholds of attachment aren't checked against measurements."], "members": [{"member": "e⁻ + SiMe2F → SiMe2 + F⁻", "ωB97M-V": 2.04, "PBE0-D3(BJ)": 2.32, "r²SCAN-D4": 2.49, "B2GP-PLYP-D3(BJ)": 2.2, "CCSD(T)": 2.14}, {"member": "e⁻ + SiMeF2 → SiMeF + F⁻", "ωB97M-V": 1.68, "PBE0-D3(BJ)": 1.99, "r²SCAN-D4": 2.18, "B2GP-PLYP-D3(BJ)": 1.86, "CCSD(T)": 1.83}, {"member": "e⁻ + SiF3 → SiF2 + F⁻", "ωB97M-V": 0.94, "PBE0-D3(BJ)": 1.29, "r²SCAN-D4": 1.5, "B2GP-PLYP-D3(BJ)": 1.16, "CCSD(T)": 1.16}], "agreement": {"margin": 0.05, "all methods": {"on_each_member's_sign": {"agree": 3, "disagree": 0}, "on_each_pair's_order": {"agree": 3, "disagree": 0}}, "PBE0-D3(BJ) against ωB97M-V": {"on_each_member's_sign": {"agree": 3, "disagree": 0}, "on_each_pair's_order": {"agree": 3, "disagree": 0}, "mean_difference": 0.313, "mean_absolute_difference_as_percent_of_the_mean_size": 20.2, "mean_absolute_difference_in_changes_between_members_as_percent_of_their_mean_size": 6.4}, "r²SCAN-D4 against ωB97M-V": {"on_each_member's_sign": {"agree": 3, "disagree": 0}, "on_each_pair's_order": {"agree": 3, "disagree": 0}, "mean_difference": 0.503, "mean_absolute_difference_as_percent_of_the_mean_size": 32.4, "mean_absolute_difference_in_changes_between_members_as_percent_of_their_mean_size": 10.0}, "B2GP-PLYP-D3(BJ) against ωB97M-V": {"on_each_member's_sign": {"agree": 3, "disagree": 0}, "on_each_pair's_order": {"agree": 3, "disagree": 0}, "mean_difference": 0.187, "mean_absolute_difference_as_percent_of_the_mean_size": 12.0, "mean_absolute_difference_in_changes_between_members_as_percent_of_their_mean_size": 5.5}, "CCSD(T) against ωB97M-V": {"on_each_member's_sign": {"agree": 3, "disagree": 0}, "on_each_pair's_order": {"agree": 3, "disagree": 0}, "mean_difference": 0.157, "mean_absolute_difference_as_percent_of_the_mean_size": 10.1, "mean_absolute_difference_in_changes_between_members_as_percent_of_their_mean_size": 10.9}}}, {"quantity": "the threshold at 0 K of dissociative ionisation, in eV", "methods_and_checks": ["A threshold is the least energy that an electron has to bring for the parts at rest, with no barrier or resonance calculated, and a negative one means that the step gives out energy. Single points in PySCF, in a triple-zeta basis with diffuse functions (quadruple zeta for CCSD(T)), on ωB97X-D3(BJ) structures, with a shared spin–orbit shift and, unless the value is vertical, zero-point energy. A member may never have been made. Each ion has the lowest form that any start reached. Other isomers weren't searched for, and may lie lower. The check that follows covers only the members that are marked as within it. On 16 measured thresholds of dissociative ionisation (of halomethanes, three hydrides and three carbonyls), ωB97M-V is off by a mean of 0.25 eV (2.1%), which passes the limit of 3% that was set beforehand, as do its trends."], "members": [{"member": "e⁻ + SiMe2F → SiMe2⁺ + F + 2 e⁻", "ωB97M-V": 13.12, "PBE0-D3(BJ)": 13.11, "r²SCAN-D4": 13.26, "B2GP-PLYP-D3(BJ)": 13.19, "CCSD(T)": 13.33}, {"member": "e⁻ + SiMeF2 → SiMeF⁺ + F + 2 e⁻", "ωB97M-V": 13.81, "PBE0-D3(BJ)": 13.85, "r²SCAN-D4": 13.99, "B2GP-PLYP-D3(BJ)": 13.91, "CCSD(T)": 14.03}, {"member": "e⁻ + SiF3 → SiF2⁺ + F + 2 e⁻", "ωB97M-V": 15.06, "PBE0-D3(BJ)": 15.12, "r²SCAN-D4": 15.23, "B2GP-PLYP-D3(BJ)": 15.15, "CCSD(T)": 15.27}], "agreement": {"margin": 0.05, "all methods": {"on_each_member's_sign": {"agree": 3, "disagree": 0}, "on_each_pair's_order": {"agree": 3, "disagree": 0}}, "PBE0-D3(BJ) against ωB97M-V": {"on_each_member's_sign": {"agree": 3, "disagree": 0}, "on_each_pair's_order": {"agree": 3, "disagree": 0}, "mean_difference": 0.03, "mean_absolute_difference_as_percent_of_the_mean_size": 0.3, "mean_absolute_difference_in_changes_between_members_as_percent_of_their_mean_size": 3.6}, "r²SCAN-D4 against ωB97M-V": {"on_each_member's_sign": {"agree": 3, "disagree": 0}, "on_each_pair's_order": {"agree": 3, "disagree": 0}, "mean_difference": 0.163, "mean_absolute_difference_as_percent_of_the_mean_size": 1.2, "mean_absolute_difference_in_changes_between_members_as_percent_of_their_mean_size": 2.1}, "B2GP-PLYP-D3(BJ) against ωB97M-V": {"on_each_member's_sign": {"agree": 3, "disagree": 0}, "on_each_pair's_order": {"agree": 3, "disagree": 0}, "mean_difference": 0.0867, "mean_absolute_difference_as_percent_of_the_mean_size": 0.6, "mean_absolute_difference_in_changes_between_members_as_percent_of_their_mean_size": 1.5}, "CCSD(T) against ωB97M-V": {"on_each_member's_sign": {"agree": 3, "disagree": 0}, "on_each_pair's_order": {"agree": 3, "disagree": 0}, "mean_difference": 0.213, "mean_absolute_difference_as_percent_of_the_mean_size": 1.5, "mean_absolute_difference_in_changes_between_members_as_percent_of_their_mean_size": 0.5}}}, {"quantity": "the threshold at 0 K of dissociative attachment, with the electron on what remains, in eV", "methods_and_checks": ["A threshold is the least energy that an electron has to bring for the parts at rest, with no barrier or resonance calculated, and a negative one means that the step gives out energy. Single points in PySCF, in a triple-zeta basis with diffuse functions (quadruple zeta for CCSD(T)), on ωB97X-D3(BJ) structures, with a shared spin–orbit shift and, unless the value is vertical, zero-point energy. A member may never have been made. Each ion has the lowest form that any start reached. Other isomers weren't searched for, and may lie lower. Thresholds of attachment aren't checked against measurements."], "members": [{"member": "e⁻ + SiMe2F → SiMe2⁻ + F", "ωB97M-V": 5.06, "PBE0-D3(BJ)": 4.99, "r²SCAN-D4": 5.12, "B2GP-PLYP-D3(BJ)": 5.14, "CCSD(T)": 5.04}, {"member": "e⁻ + SiMeF2 → SiMeF⁻ + F", "ωB97M-V": 4.75, "PBE0-D3(BJ)": 4.7, "r²SCAN-D4": 4.88, "B2GP-PLYP-D3(BJ)": 4.87, "CCSD(T)": 4.81}, {"member": "e⁻ + SiF3 → SiF2⁻ + F", "ωB97M-V": 4.07, "PBE0-D3(BJ)": 4.05, "r²SCAN-D4": 4.29, "B2GP-PLYP-D3(BJ)": 4.24, "CCSD(T)": 4.25}], "agreement": {"margin": 0.05, "all methods": {"on_each_member's_sign": {"agree": 3, "disagree": 0}, "on_each_pair's_order": {"agree": 3, "disagree": 0}}, "PBE0-D3(BJ) against ωB97M-V": {"on_each_member's_sign": {"agree": 3, "disagree": 0}, "on_each_pair's_order": {"agree": 3, "disagree": 0}, "mean_difference": -0.0467, "mean_absolute_difference_as_percent_of_the_mean_size": 1.0, "mean_absolute_difference_in_changes_between_members_as_percent_of_their_mean_size": 5.1}, "r²SCAN-D4 against ωB97M-V": {"on_each_member's_sign": {"agree": 3, "disagree": 0}, "on_each_pair's_order": {"agree": 3, "disagree": 0}, "mean_difference": 0.137, "mean_absolute_difference_as_percent_of_the_mean_size": 3.0, "mean_absolute_difference_in_changes_between_members_as_percent_of_their_mean_size": 16.2}, "B2GP-PLYP-D3(BJ) against ωB97M-V": {"on_each_member's_sign": {"agree": 3, "disagree": 0}, "on_each_pair's_order": {"agree": 3, "disagree": 0}, "mean_difference": 0.123, "mean_absolute_difference_as_percent_of_the_mean_size": 2.7, "mean_absolute_difference_in_changes_between_members_as_percent_of_their_mean_size": 9.1}, "CCSD(T) against ωB97M-V": {"on_each_member's_sign": {"agree": 3, "disagree": 0}, "on_each_pair's_order": {"agree": 3, "disagree": 0}, "mean_difference": 0.0733, "mean_absolute_difference_as_percent_of_the_mean_size": 1.9, "mean_absolute_difference_in_changes_between_members_as_percent_of_their_mean_size": 20.2}}}]}